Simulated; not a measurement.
{"formula": "SrCuTeO6", "space_group": "P312", "property": "relaxed structure and formation energy", "method": {"name": "r²SCAN", "program": "dft", "known_error": "On oxides and halides in our tests, it missed measured formation enthalpies by 0.07 eV per atom and volumes by 1% on average. Its competing phases and elements may have used any of our builds. Put on one zero, their energies agreed within 0.13 meV per atom in nine of ten, but about one magnetic run in fifty ended in another state."}, "notes": ["A learned potential took the relaxation's first steps, and DFT finished it. No distortion of lower symmetry was looked for, except any that an order of spins or orbitals brings, so the crystal may be unstable against one.", "The values with spin–orbit coupling rest on a further run, with no atom moved and the spins started along c. All the others leave it out.", "The hull is built from a list of measured and predicted phases of these elements, in the same method. Most of those were relaxed by a learned potential and then loosely by DFT, which in a few left the potential's cell as it was.", "In our tests the cohesive energies of 22 transition metals missed by 0.4 eV per atom on average, and a compound carries its elements' errors in proportion.", "The formation energy is relative to fcc Sr (ferromagnetic in r²SCAN, unlike the real metal; the moments lower that metal by about 8 meV per Sr atom), fcc Cu, trigonal Te and O₂ molecules.", "Our list of phases has no other structure of this formula, so none was compared.", "Its gap is called direct or indirect in the zone of the magnetic cell, which is twice as large as the crystal's primitive cell and folds its bands.", "r²SCAN can choose the wrong magnetic order, or give one to a crystal that really has none."], "caution": "Some of these results are doubtful; see the notes after them.", "values": {"formation_energy_eV_per_atom": -1.415, "energy_above_hull_meV_per_atom": 69, "cohesive_energy_eV_per_atom": 4.19, "band_gap_eV": 0.49, "gap_is_direct": false, "least_direct_gap_eV": 0.59, "density_g_per_cm3": 5.1, "volume_Å3_per_atom": 13.55, "magnetic_order": "antiferromagnetic", "kind_of_order_is_decided_in_this_method": true, "net_moment_μB_per_formula_unit": 0.0, "formation_energy_with_spin_orbit_eV_per_atom": -1.407, "band_gap_with_spin_orbit_eV": 0.49, "dimensions_of_bonding": 3, "is_polar": false, "nearest_neighbours_Å": {"Te–O": 1.92, "Cu–O": 1.93, "Sr–O": 2.53}, "neighbours": {"Sr": "6 O at 2.53 Å [SrO₆ octahedron, angles 83 to 97°]", "Cu": "6 O at 1.93 Å [CuO₆ octahedron, angles 80 to 98°]", "Te": "6 O at 1.92 Å [TeO₆ octahedron, angles 81 to 98°]", "O": "1 Te at 1.92 Å, 1 Cu at 1.93 Å (Te–O–Cu 99°) and 1 Sr at 2.53 Å"}, "lowest_mixture_of_other_formulas": [{"formula": "SrTeO4", "space_group": "Pbcn", "share_of_atoms": 0.667, "formation_energy_eV_per_atom": -1.962, "structure_is_from": "the Materials Project"}, {"formula": "Cu3O4", "space_group": "P2_1/c", "share_of_atoms": 0.259, "formation_energy_eV_per_atom": -0.668, "structure_is_by_analogy": true}, {"formula": "O2", "space_group": "C2/m", "share_of_atoms": 0.074, "formation_energy_eV_per_atom": -0.028, "structure_is_from": "the Materials Project"}], "energy_above_that_mixture_meV_per_atom": 69}, "structure": {"cell": {"a": 5.092, "c": 5.431}, "sites": [["Sr", "1a", 0, 0, 0], ["Cu", "1d", "1/3", "2/3", 0.5], ["Te", "1f", "2/3", "1/3", 0.5], ["O", "6l", 0.3801, 0.0015, 0.7002]], "relaxed_in": "r²SCAN", "before_relaxation": {"source": "a calculated one from the Alexandria database", "space_group": "P312", "cell": {"a": 5.171, "c": 5.461}, "sites": [["Sr", "1a", 0, 0, 0], ["Cu", "1d", "1/3", "2/3", 0.5], ["Te", "1f", "2/3", "1/3", 0.5], ["O", "6l", 0.3832, 0.0029, 0.703]]}}, "notes_on_the_results": {"notes": ["Through its 6 O, Sr shares corners with 6 Cu and 6 Te. Through its 6 O, Cu shares edges with 3 Te, and corners with 6 Sr. Through its 6 O, Te shares edges with 3 Cu, and corners with 6 Sr.", "A distortion to a lower symmetry strains the crystal by up to 2.1% and shifts atoms by up to 0.08 Å, which is averaged out in the structure that is given. Before that averaging, Cu has 6 O (2 at 1.87, 2 at 1.89 and 2 at 2.04 Å).", "Without a U, the gap in r²SCAN of a compound with moments on an open d shell can be several times too narrow."]}, "run_times": {"relaxation_and_ground_state": ["The learned potential PET-MAD, first guess at the structure, which DFT may not use (9 atoms): 9 s on 4 vCPUs (AMD EPYC).", "r²SCAN single point, 15 runs: from 10 s (9 atoms, 5×5×5 k-mesh, spin-polarised, light settings) to 30 s (18 atoms, 108 k-points, spin-polarised, light settings) on 4 vCPUs (Intel Xeon), summing to 4.7 min.", "r²SCAN single point, 12 runs (spin-polarised): from 7 s (18 atoms, 96 k-points, light settings) to 3.9 min (36 atoms, 360 k-points) on 16 vCPUs, summing to 7.2 min.", "r²SCAN relaxation, 3 runs (spin-polarised): from 8 s (9 atoms, 448 k-points, 6 steps) to 1.8 min (36 atoms, 100 k-points, 12 steps) on 16 vCPUs, summing to 2.6 min.", "r²SCAN single point with band energies, 3 runs (18 atoms, spin-polarised): from 11 s (60 k-points, bands at 15 k-points) to 1.9 min (150 k-points, bands at 274 k-points) on 16 vCPUs, summing to 3.0 min.", "r²SCAN+SOC single point with band energies (18 atoms, 60 k-points, bands at 15 k-points): 54 s on 16 vCPUs (Intel Xeon).", "Together these used 4.0 vCPU-hours."]}}